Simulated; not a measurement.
{"title": "Surface group's replacement, on amorphous SiO₂ with 4.1 OH per nm²: aniline replaces a surface OH with NHPh, releasing H₂O", "sort": "surface group's replacement", "process": "Steps of this sort occur in a surface's treatment before or during atomic layer deposition. These molecules and this surface are one of many combinations that were calculated for comparison, and need not be a working process.", "equation": "OH* + aniline → NHPh* + H₂O", "notation": "A star marks what is bound to the surface.", "surface": "amorphous SiO₂ with 4.1 OH per nm²", "molecules": ["aniline", "H₂O, water"], "series": [{"series": "on several surfaces: aniline replaces a surface OH with NHPh, releasing H₂O", "what_changes": "the surface", "here": "amorphous SiO₂ with 4.1 OH per nm²"}, {"series": "on amorphous SiO₂ with 4.1 OH per nm²: HY replaces a surface OH with Y, releasing H₂O", "what_changes": "the molecule HY", "here": "aniline"}], "method": {"slab": "The slab was cut from a glass that the learned potential PET-MAD-S 1.6 quenched from the melt, and that r²SCAN+rVV10 relaxed to zero stress. Its lower part is held, and the cut bonds there are capped with H or OH. That potential chose which silanols to condense, and annealed the top, and r²SCAN+rVV10 then chose among several forms. This is one patch of 1.5 nm² of one glass, whose sites differ from each other and from other patches'. It has strained small rings, and hollows about 5 Å deep. For this record DFT relaxed all but the 34 held atoms of the slab's 101 (Si₂₉H₁₂O₆₀), in a periodic cell of 12.05 by 12.04 Å at 91° (1.45 nm²) that is 27.5 Å high.", "dft": "Plane-wave PAW DFT in our DFT code, with a cutoff of 540 eV (around which the plane waves fade out), the Γ point alone, Gaussian smearing of 0.01 eV and a dipole correction. Each gas is one molecule in a box, at the same cutoff. Structures were converged on r²SCAN+rVV10's own forces, to 0.03 eV/Å unless a doubt says otherwise, by our optimiser, in which a learned potential only chooses the next point. Each energy is then a single point with a search for lower electronic states, magnetic ones included. The values in HSE06-D3(BJ), rev-vdW-DF2, RPBE and ωB97M-V are such single points on r²SCAN+rVV10's structures, and not those methods' own minima or saddles. RPBE has no dispersion term, so can put a state that dispersion binds, as it does a large adsorbed molecule, far too high.", "search": "Paths were searched with the potential PET-MAD (PET-MAD-S 1.6, learned from r²SCAN without spin), with D3(BJ) added. From 5 choices of reacting atoms it relaxed 224 poses with the bonds half made, tried to climb from 32 of them to saddles, and drove the bonds from 20 other starts, and found 44 paths, repeats included. The choices were of these sorts: in place of an OH bonded to one Si, with the molecule's hydrogen going straight to the OH; in place of an OH bonded to one Si, with the molecule's proton passed on by an OH bonded to one Si. A second learned potential made 187 further searches for saddles and relaxed 200 poses of the adsorbed gas. The path that is given began as the second potential's proposal. 9 of the lowest paths were then tried in DFT. The record gives one that runs downhill from the gas if there is one, and otherwise the lowest, preferring those without side reactions. Each saddle has a negative curvature in DFT, and was followed down on both sides. A lower path, or another reaction altogether, may exist. Any barrier between the gas and the path's start wasn't searched for in DFT.", "zero_point_terms": "They are harmonic, from the vibrations of 13 atoms at and around the reacting bonds, with all the others held. Each is for r²SCAN+rVV10's own states, and needn't suit a method whose value is between others. None is given for a value whose free molecule isn't wholly among those atoms.", "warnings": "The optimiser's points go through the program's interface for dynamics, which can warn of a trajectory's energy whenever the search jumps to an unrelated structure. A real change of electronic state at a given structure shows against its single point, and is then listed as a doubt."}, "known_errors": ["This sort of step hasn't been checked against measurements. Where 17 of our saddles' energies from the gas were set against experiments, mostly for small molecules on silicon and metals, r²SCAN+rVV10 was off by 0.38 eV on average (70% of their mean size), and too low in 16. On the same structures the error was 0.30 eV (55%) in rev-vdW-DF2, 0.28 eV (51%) in RPBE.", "In 97 random steps of this kind, searched with one potential, a second search with twice the tries found a path more than 0.1 eV lower, or one with no barrier, in 16, where barriers averaged 0.9 eV. Three slower ones hadn't ended, and neither search can find a mechanism that wasn't among its routes.", "On our structures, mostly of non-metals, VASP's single points repeated 133 of r²SCAN+rVV10's barriers to 0.008 eV on average (1% of their mean size), and 159 reaction energies to 0.012 eV (1%). A finer k-mesh moved such values by under 0.01 eV on average (under 1%), and by 0.17 eV at most.", "Energies are electronic ones, extrapolated to no smearing, with no zero-point, thermal or entropy terms and no spin–orbit coupling. They hold for this slab and coverage, and the slab's size wasn't varied for this case."], "doubts": ["Some of these results are doubtful; see the notes after them."], "reacting_bonds": {"site_and_mechanism": "in place of an OH bonded to one Si, with the molecule's proton passed on by an OH bonded to one Si", "bonds_to_form": ["Si74–N102", "H109–O96", "H97–O98"], "bonds_to_break": ["N102–H109", "O96–H97", "Si74–O98"]}, "outcome": "Two saddles were found on the path.", "values": [{"quantity": "barrier", "definition": "The energy of saddle 1 less that of the adsorbed complex. It's the path's largest rise from a minimum to a later saddle. The path itself starts 0.69 eV above the latter, and no barrier between those two was calculated.", "eV": {"r²SCAN+rVV10": 1.66, "HSE06-D3(BJ)": 1.67, "rev-vdW-DF2": 1.54, "RPBE": 1.45, "ωB97M-V": 1.81}, "agreement": "The slab's 4 methods with dispersion span 0.27 eV, or 16% of r²SCAN+rVV10's value.", "zero_point_term_to_add_eV": {"r²SCAN+rVV10": -0.14}}, {"quantity": "saddle's energy from the gas", "definition": "The energy of saddle 1 less that of the reactants apart. It's negative where the saddle lies below the gas's level.", "eV": {"r²SCAN+rVV10": 0.53, "HSE06-D3(BJ)": 0.51, "rev-vdW-DF2": 0.51, "RPBE": 1.6, "ωB97M-V": 0.64}, "agreement": "The slab's 4 methods with dispersion agree on the sign, and span 0.13 eV, or 25% of r²SCAN+rVV10's value. RPBE, without dispersion, has the same sign as r²SCAN+rVV10."}, {"quantity": "reverse barrier", "definition": "The energy of saddle 1 less that of the path's end. It's the largest such rise on the way back from the path's end.", "eV": {"r²SCAN+rVV10": 0.64, "HSE06-D3(BJ)": 0.73, "rev-vdW-DF2": 0.62, "RPBE": 1.03, "ωB97M-V": 0.76}, "agreement": "The slab's 4 methods with dispersion span 0.14 eV, or 22% of r²SCAN+rVV10's value.", "zero_point_term_to_add_eV": {"r²SCAN+rVV10": -0.12}}, {"quantity": "largest rise", "definition": "Each method's own largest rise from one state to a later one, between the reactants and the products, among the states that it calculated. In r²SCAN+rVV10 it's from the adsorbed complex to saddle 1.", "eV": {"r²SCAN+rVV10": 1.66, "HSE06-D3(BJ)": 1.67, "rev-vdW-DF2": 1.54, "RPBE": 1.6, "ωB97M-V": 1.81}, "agreement": "The slab's 4 methods with dispersion span 0.27 eV, or 16% of r²SCAN+rVV10's value.", "zero_point_term_to_add_eV": {"r²SCAN+rVV10": -0.14}}, {"quantity": "adsorption energy", "definition": "The energy of the adsorbed complex less that of the reactants apart. It's negative where the gas binds, before it reacts. Only places near the reacting sites were searched.", "eV": {"r²SCAN+rVV10": -1.13, "HSE06-D3(BJ)": -1.16, "rev-vdW-DF2": -1.03, "RPBE": 0.15, "ωB97M-V": -1.17}, "agreement": "The slab's 4 methods with dispersion agree on the sign, and span 0.14 eV, or 12% of r²SCAN+rVV10's value. RPBE, without dispersion, has the opposite sign to r²SCAN+rVV10."}, {"quantity": "reaction energy", "definition": "The energy of the products apart less that of the reactants apart. It's negative where the step releases energy. The surface after was relaxed from this path's end, and may not be in its lowest form.", "eV": {"r²SCAN+rVV10": 0.39, "HSE06-D3(BJ)": 0.23, "rev-vdW-DF2": 0.33, "RPBE": 0.65, "ωB97M-V": 0.3}, "agreement": "The slab's 4 methods with dispersion agree on the sign, and span 0.16 eV, or 41% of r²SCAN+rVV10's value. RPBE, without dispersion, has the same sign as r²SCAN+rVV10."}, {"quantity": "reaction energy to the lowest product found", "definition": "The same equation's energy, to the lowest product of a separate search over sites and conformers, which a learned potential proposed and DFT relaxed. No path to that product was calculated. This case's series take this value. Its route or site, before it relaxed: in place of an OH bonded to one Si, with the molecule's hydrogen going straight to the OH. In it Si71 is bonded to O65, O78, O66 and N102; N102 is bonded to H110, C103 and Si71. It's the lower of the two in r²SCAN+rVV10, but in RPBE the product of the plain reaction energy lies lower.", "eV": {"r²SCAN+rVV10": 0.16, "HSE06-D3(BJ)": 0.01, "rev-vdW-DF2": 0.15, "RPBE": 0.73, "ωB97M-V": 0.08}, "agreement": "The slab's 4 methods with dispersion agree on the sign, and span 0.15 eV, or 94% of r²SCAN+rVV10's value. RPBE, without dispersion, has the same sign as r²SCAN+rVV10."}, {"quantity": "reaction energy before anything leaves", "definition": "The energy of the path's end less that of the reactants apart.", "eV": {"r²SCAN+rVV10": -0.11, "HSE06-D3(BJ)": -0.22, "rev-vdW-DF2": -0.11, "RPBE": 0.57, "ωB97M-V": -0.12}, "agreement": "The slab's 4 methods with dispersion agree on the sign, and span 0.11 eV, or 100% of r²SCAN+rVV10's value. RPBE, without dispersion, has the opposite sign to r²SCAN+rVV10."}, {"quantity": "desorption energy of what leaves", "definition": "The energy of the products apart less that of the path's end. It includes the surface's relaxation afterwards, and no barrier to it was searched for.", "eV": {"r²SCAN+rVV10": 0.51, "HSE06-D3(BJ)": 0.45, "rev-vdW-DF2": 0.44, "RPBE": 0.08, "ωB97M-V": 0.43}, "agreement": "The slab's 4 methods with dispersion agree on the sign, and span 0.08 eV, or 16% of r²SCAN+rVV10's value. RPBE, without dispersion, has the same sign as r²SCAN+rVV10.", "zero_point_term_to_add_eV": {"r²SCAN+rVV10": -0.12}}], "rate_constants": {"about": "log₁₀ of rates in s⁻¹ over one saddle at one site, by harmonic transition-state theory. Each takes its method's energies, and r²SCAN+rVV10's quantum vibrations of the atoms that the zero-point terms cover, with those under 50 cm⁻¹ raised to that. The spread is that of the methods with dispersion. It isn't the whole error, since tunnelling, other paths, anharmonic motion and the other atoms' entropy are left out. None is given where a barrier is too low for the theory, or from a molecule that the method binds by under 3kT. They haven't been checked against measurements, and aren't rates of growth or etching.", "tables": [{"of": "From the adsorbed complex over saddle 1. The molecule can desorb instead, so this doesn't rank gases by how readily they react.", "rates": [{"celsius": 100, "log10_per_second": {"r²SCAN+rVV10": -8.2, "HSE06-D3(BJ)": -8.4, "rev-vdW-DF2": -6.6, "RPBE": null, "ωB97M-V": -10.2}, "spread_in_decades": 3.6}, {"celsius": 200, "log10_per_second": {"r²SCAN+rVV10": -3.9, "HSE06-D3(BJ)": -4.1, "rev-vdW-DF2": -2.6, "RPBE": null, "ωB97M-V": -5.5}, "spread_in_decades": 2.9}, {"celsius": 300, "log10_per_second": {"r²SCAN+rVV10": -1.2, "HSE06-D3(BJ)": -1.3, "rev-vdW-DF2": -0.1, "RPBE": null, "ωB97M-V": -2.5}, "spread_in_decades": 2.4}, {"celsius": 400, "log10_per_second": {"r²SCAN+rVV10": 0.8, "HSE06-D3(BJ)": 0.7, "rev-vdW-DF2": 1.7, "RPBE": null, "ωB97M-V": -0.3}, "spread_in_decades": 2.0}]}, {"of": "Backwards from the path's end over saddle 1. The molecule can desorb instead, so this doesn't rank gases by how readily they react.", "rates": [{"celsius": 100, "log10_per_second": {"r²SCAN+rVV10": 5.1, "HSE06-D3(BJ)": 3.9, "rev-vdW-DF2": 5.4, "RPBE": null, "ωB97M-V": 3.5}, "spread_in_decades": 1.9}, {"celsius": 200, "log10_per_second": {"r²SCAN+rVV10": 6.5, "HSE06-D3(BJ)": 5.5, "rev-vdW-DF2": 6.7, "RPBE": null, "ωB97M-V": 5.2}, "spread_in_decades": 1.5}, {"celsius": 300, "log10_per_second": {"r²SCAN+rVV10": 7.4, "HSE06-D3(BJ)": 6.6, "rev-vdW-DF2": 7.6, "RPBE": null, "ωB97M-V": 6.4}, "spread_in_decades": 1.2}, {"celsius": 400, "log10_per_second": {"r²SCAN+rVV10": 8.0, "HSE06-D3(BJ)": 7.4, "rev-vdW-DF2": 8.2, "RPBE": null, "ωB97M-V": 7.1}, "spread_in_decades": 1.1}]}]}, "states": {"about": "All of these are r²SCAN+rVV10's, unless a key names another method. An atom's number is its place in the cell, and a bonded neighbour is any atom within about 1.3 times the sum of the covalent radii, which at a saddle can be a mere contact. Energies count from the surface before the step, with any arriving gas far away. An imaginary wavenumber is from DFT's curvature along a direction that the optimiser's model gave, so its size is a lower limit. Stiff vibrations are the harmonic ones above 1300 cm⁻¹, of the atoms around the reacting bonds alone. A slab's gap and edges are those of the whole thin slab at its k-points, surface states and underside included, so they aren't the material's own. Where a molecule has no bound empty level, its LUMO is a state of its box. The dipole is the whole cell's, and is positive where its positive end is on top.", "in_order": [{"state": "the surface before the step", "is": "a minimum", "lengths_Å": {"H97–O98": 2.92, "O96–H97": 0.97, "Si74–O98": 1.59}, "stiff_vibrations_per_cm": [3476, 3639], "bonded_neighbours_Å": {"Si74": "O98 1.59, O77 1.61, O78 1.64, O63 1.65", "O96": "H97 0.97, Si72 1.63", "H97": "O96 0.97", "O98": "H99 0.98, Si74 1.59"}, "bader_charges_e": {"Si74": 3.35, "O96": -1.46, "H97": 0.64, "O98": -1.49}, "gap_eV": {"r²SCAN+rVV10": 6.22, "HSE06-D3(BJ)": 7.34}, "band_edges_from_the_vacuum_eV": {"r²SCAN+rVV10": {"highest_filled": -8.15, "lowest_empty": -1.93}, "HSE06-D3(BJ)": {"highest_filled": -9.09, "lowest_empty": -1.75}}, "dipole_e_Å": -0.49}, {"state": "the arriving gas", "is": "a molecule of C₆H₇N", "lengths_Å": {"N102–H109": 1.01}, "stiff_vibrations_per_cm": [1363, 1373, 1653, 3561, 3661], "bonded_neighbours_Å": {"N102": "H110 1.01, H109 1.01, C103 1.39", "H109": "N102 1.01"}, "bader_charges_e": {"N102": -1.15, "H109": 0.39}, "homo_lumo_gap_eV": {"r²SCAN+rVV10": 4.29, "HSE06-D3(BJ)": 5.05}}, {"state": "the adsorbed complex", "is": "a minimum off the path, the lowest that was found with the gas whole, which may lie at another site", "energy_eV": -1.13, "lengths_Å": {"N102–H109": 1.01, "N102–H95": 1.75, "C107–H101": 2.22}, "stiff_vibrations_per_cm": [1322, 1391, 1650, 3487, 3531, 3571, 3678], "bonded_neighbours_Å": {"H95": "O94 1.00", "H101": "O100 0.97", "N102": "H109 1.01, H110 1.01, C103 1.41", "C107": "H114 1.08, C108 1.39, C106 1.39", "H109": "N102 1.01"}, "bader_charges_e": {"H95": 0.64, "H101": 0.62, "N102": -1.13, "C107": -0.05, "H109": 0.4, "sum over the atoms from the gas": 0.1}, "gap_eV": {"r²SCAN+rVV10": 4.32, "HSE06-D3(BJ)": 5.0}, "dipole_e_Å": -0.48}, {"state": "the path's start", "is": "a minimum", "energy_eV": -0.44, "lengths_Å": {"Si74–N102": 2.11, "H109–O96": 2.34, "H97–O98": 1.82, "N102–H109": 1.02, "O96–H97": 0.97, "Si74–O98": 1.66}}, {"state": "saddle 1", "is": "a saddle", "energy_eV": 0.53, "lengths_Å": {"Si74–N102": 1.85, "H109–O96": 1.18, "H97–O98": 1.08, "N102–H109": 1.34, "O96–H97": 1.34, "Si74–O98": 1.88}, "angles_deg": {"H109–N102–Si74": 104, "O98–Si74–N102": 81, "N102–H109–O96": 158, "H97–O96–H109": 80, "O96–H97–O98": 158, "Si74–O98–H97": 112}, "imaginary_wavenumber_per_cm": 919, "stiff_vibrations_per_cm": [1387, 1431, 1527, 1850, 2026, 3474, 3700], "bonded_neighbours_Å": {"Si74": "O63 1.66, O77 1.67, O78 1.70, O98 1.88, N102 1.85", "O96": "H109 1.18, Si72 1.60", "H97": "O98 1.08", "O98": "H99 0.97, H97 1.08, Si74 1.88", "N102": "H110 1.02, H109 1.34, C103 1.44, Si74 1.85", "H109": "O96 1.18, N102 1.34"}, "bader_charges_e": {"Si74": 3.31, "O96": -1.5, "H97": 0.66, "O98": -1.35, "N102": -1.44, "H109": 0.6}, "gap_eV": {"r²SCAN+rVV10": 4.63, "HSE06-D3(BJ)": 5.3}, "dipole_e_Å": -0.16}, {"state": "intermediate 1", "is": "a minimum", "energy_eV": 0.32, "lengths_Å": {"Si74–N102": 1.75, "H109–O96": 0.97, "H97–O98": 1.01, "N102–H109": 2.24, "O96–H97": 1.52, "Si74–O98": 1.96}}, {"state": "saddle 2", "is": "a saddle", "energy_eV": 0.39, "lengths_Å": {"Si74–N102": 1.73, "H109–O96": 0.97, "H97–O98": 0.98, "N102–H109": 2.13, "O96–H97": 1.63, "Si74–O98": 2.32}, "angles_deg": {"H109–N102–Si74": 101, "O98–Si74–N102": 75, "N102–H109–O96": 129, "H97–O96–H109": 94, "O96–H97–O98": 157, "Si74–O98–H97": 108}, "imaginary_wavenumber_per_cm": 107, "stiff_vibrations_per_cm": [1320, 1428, 1674, 3352, 3590, 3699, 3810], "bonded_neighbours_Å": {"Si74": "O77 1.64, O63 1.66, O78 1.67, N102 1.73", "O96": "H109 0.97, Si72 1.62", "H97": "O98 0.98", "O98": "H99 0.96, H97 0.98", "N102": "H110 1.01, C103 1.41, Si74 1.73", "H109": "O96 0.97"}, "bader_charges_e": {"Si74": 3.31, "O96": -1.45, "H97": 0.64, "O98": -1.26, "N102": -1.58, "H109": 0.63}, "gap_eV": {"r²SCAN+rVV10": 3.9, "HSE06-D3(BJ)": 4.56}, "dipole_e_Å": -0.18}, {"state": "the path's end", "is": "a minimum", "energy_eV": -0.11, "lengths_Å": {"Si74–N102": 1.72, "H109–O96": 0.98, "H97–O98": 0.97, "N102–H109": 1.72, "O96–H97": 1.8, "Si74–O98": 4.03}, "stiff_vibrations_per_cm": [1430, 1631, 3271, 3527, 3560, 3697], "bonded_neighbours_Å": {"Si74": "O77 1.60, O78 1.63, O63 1.64, N102 1.72", "O96": "H109 0.98, Si72 1.61", "H97": "O98 0.97", "O98": "H99 0.97, H97 0.97", "N102": "H110 1.01, C103 1.43, Si74 1.72", "H109": "O96 0.98"}, "bader_charges_e": {"Si74": 3.33, "O96": -1.5, "H97": 0.62, "O98": -1.22, "N102": -1.58, "H109": 0.64}, "gap_eV": {"r²SCAN+rVV10": 4.0, "HSE06-D3(BJ)": 4.68}, "dipole_e_Å": -0.55}, {"state": "the surface after the step", "is": "a minimum", "lengths_Å": {"Si74–N102": 1.72, "H109–O96": 0.99, "N102–H109": 1.71}, "stiff_vibrations_per_cm": [1424, 3186, 3533], "bonded_neighbours_Å": {"Si74": "O77 1.61, O78 1.62, O63 1.64, N102 1.72", "O96": "H109 0.99, Si72 1.61", "N102": "H110 1.01, C103 1.43, Si74 1.72", "H109": "O96 0.99"}, "bader_charges_e": {"Si74": 3.32, "O96": -1.5, "N102": -1.57, "H109": 0.64}, "gap_eV": {"r²SCAN+rVV10": 4.13, "HSE06-D3(BJ)": 4.8}, "band_edges_from_the_vacuum_eV": {"r²SCAN+rVV10": {"highest_filled": -5.93, "lowest_empty": -1.79}, "HSE06-D3(BJ)": {"highest_filled": -6.38, "lowest_empty": -1.57}}, "dipole_e_Å": -0.4}, {"state": "the leaving gas", "is": "a molecule of H₂O", "lengths_Å": {"H97–O98": 0.96}, "stiff_vibrations_per_cm": [1642, 3810, 3912], "bonded_neighbours_Å": {"H97": "O98 0.96", "O98": "H99 0.96, H97 0.96"}, "bader_charges_e": {"H97": 0.57, "O98": -1.14}, "homo_lumo_gap_eV": {"r²SCAN+rVV10": 7.22, "HSE06-D3(BJ)": 7.97}}]}, "structures": {"about": "Positions in Å of the reacting groups and the atoms that hold them, with the vacuum along +z. The slab is periodic in its plane, so two bonded atoms may be printed a cell apart. The minima and saddles are r²SCAN+rVV10's.", "the path's start": "O63 7.10 2.71 13.49; Si72 8.19 6.44 14.77; Si74 7.36 1.88 14.91; O77 6.25 0.71 15.15; O78 8.56 0.71 14.44; O96 7.92 5.17 15.70; H97 8.44 4.35 15.75; O98 8.32 2.57 16.08; H99 9.17 2.13 16.22; N102 5.94 3.20 15.74; C103 4.59 2.78 15.98; C104 3.56 3.16 15.12; C105 2.26 2.74 15.39; C106 1.98 1.95 16.50; C107 3.02 1.57 17.35; C108 4.32 1.99 17.09; H109 5.97 4.01 15.13; H110 6.37 3.51 16.61; H111 3.78 3.77 14.26; H112 1.46 3.03 14.72; H113 0.97 1.64 16.69; H114 2.82 0.95 18.21; H115 5.13 1.68 17.74", "saddle 1": "O63 7.16 2.78 13.50; Si72 8.11 6.45 14.78; Si74 7.59 1.97 14.89; O77 6.36 0.83 14.93; O78 8.76 0.73 14.83; O96 7.95 5.15 15.70; H97 8.76 4.11 15.45; O98 9.05 3.08 15.30; H99 9.83 3.02 14.74; N102 6.79 3.01 16.19; C103 5.37 2.91 16.35; C104 4.53 3.40 15.36; C105 3.16 3.27 15.49; C106 2.61 2.65 16.61; C107 3.45 2.18 17.61; C108 4.83 2.31 17.48; H109 7.20 4.26 15.91; H110 7.25 2.86 17.09; H111 4.96 3.87 14.48; H112 2.52 3.63 14.69; H113 1.54 2.53 16.69; H114 3.04 1.71 18.49; H115 5.48 1.92 18.25", "saddle 2": "O63 7.27 2.83 13.57; Si72 8.14 6.57 14.76; Si74 7.51 1.87 14.91; O77 6.27 0.81 14.75; O78 8.75 0.76 14.88; O96 7.94 5.32 15.77; H97 9.01 4.10 15.67; O98 9.33 3.18 15.53; H99 10.25 3.24 15.24; N102 6.99 2.69 16.34; C103 5.66 2.76 16.78; C104 4.61 2.92 15.87; C105 3.30 3.00 16.31; C106 3.01 2.94 17.67; C107 4.05 2.81 18.58; C108 5.36 2.72 18.14; H109 7.16 4.73 15.74; H110 7.67 2.84 17.07; H111 4.82 2.98 14.81; H112 2.50 3.11 15.59; H113 1.98 3.00 18.02; H114 3.84 2.77 19.64; H115 6.17 2.59 18.86", "the path's end": "O63 7.09 2.78 13.52; Si72 8.29 6.27 14.73; Si74 7.29 1.83 14.85; O77 6.21 0.65 14.81; O78 8.75 1.12 14.97; O96 8.41 4.85 15.48; H97 9.51 3.85 16.49; O98 10.20 3.51 17.08; H99 10.48 2.65 16.73; N102 6.95 2.78 16.24; C103 5.62 3.17 16.59; C104 4.68 3.47 15.60; C105 3.40 3.87 15.95; C106 3.04 3.99 17.29; C107 3.98 3.70 18.27; C108 5.26 3.29 17.93; H109 7.65 4.26 15.70; H110 7.52 2.59 17.06; H111 4.95 3.40 14.55; H112 2.68 4.10 15.18; H113 2.05 4.32 17.56; H114 3.72 3.79 19.32; H115 5.99 3.06 18.70"}, "notes_on_the_results": {"doubts": ["The path's start lies 0.69 eV above the adsorbed complex. No path up to it was converged, so a higher saddle may lie there. Or a much easier way may start from that complex."]}, "run_times": ["search for the step's paths with the learned potential PET-MAD and D3(BJ) (115 atoms): 4,386 s on 16 vCPUs (AMD EPYC).", "first guesses at the step's saddles with the learned potential PET-MAD and D3(BJ) (115 atoms): 440 s on 16 vCPUs (AMD EPYC).", "searches for saddles and their ends with a learned potential, and not DFT, 3 runs (115 atoms): 57 to 278 s each on one shared H100.", "turning groups about their bonds, with no energies: 2 s on 4 vCPUs (AMD EPYC).", "relaxations with a learned potential, and not DFT, 2 runs (112 to 115 atoms): 38 to 63 s each on one shared H100.", "checks of the proposed structures with the learned potential PET-MAD and D3(BJ), 2 runs (115 atoms): 41 to 366 s each on 8 vCPUs (AMD EPYC, Intel Xeon).", "r²SCAN+rVV10 relaxation in our DFT code, with the learned potential PET-MAD choosing the steps, 11 runs (101 to 115 atoms): 30 to 341 s each on 16 vCPUs (AMD EPYC, Intel Xeon).", "r²SCAN+rVV10 single point in our DFT code, with a search for lower electronic states, 16 runs (101 to 115 atoms): 40 to 229 s each on 16 vCPUs (AMD EPYC, Intel Xeon).", "r²SCAN+rVV10 relaxation of a molecule in our DFT code, with the learned potential PET-MAD choosing the steps, 2 runs (3 to 14 atoms): 20 to 38 s each on 8 vCPUs (AMD EPYC, Intel Xeon).", "r²SCAN+rVV10 single point of a molecule in our DFT code, with a search for lower electronic states, 2 runs (3 to 14 atoms): 24 to 66 s each on 8 vCPUs (AMD EPYC).", "r²SCAN+rVV10 search for saddles and their ends in our DFT code, with the learned potential PET-MAD choosing the steps (115 atoms): 1,544 s on 16 vCPUs (AMD EPYC).", "search for the lowest product with the learned potential PET-MAD and D3(BJ) (115 atoms): 464 s on 16 vCPUs (AMD EPYC).", "rev-vdW-DF2 single point in our DFT code, with a search for lower electronic states, 2 runs (101 to 112 atoms): 30 to 236 s each on 16 vCPUs (AMD EPYC, Intel Xeon).", "RPBE single point in our DFT code, with a search for lower electronic states, 2 runs (101 to 112 atoms): 18 to 83 s each on 16 vCPUs (AMD EPYC, Intel Xeon).", "HSE06-D3(BJ) single point in our DFT code, with a search for lower electronic states (112 atoms): 252 s on 16 vCPUs (Intel Xeon).", "ωB97M-V single point in our DFT code, with a search for lower electronic states (112 atoms): 975 s on 16 vCPUs (AMD EPYC 9755).", "rev-vdW-DF2 single point of a molecule in our DFT code, with a search for lower electronic states, 2 runs (3 to 14 atoms): 34 to 37 s each on 8 vCPUs (AMD EPYC, Intel Xeon).", "RPBE single point of a molecule in our DFT code, with a search for lower electronic states, 2 runs (3 to 14 atoms): 19 to 22 s each on 8 vCPUs (AMD EPYC, Intel Xeon).", "HSE06-D3(BJ) single point of a molecule in our DFT code, with a search for lower electronic states, 2 runs (3 to 14 atoms): 44 to 46 s each on 8 vCPUs (AMD EPYC, Intel Xeon).", "ωB97M-V single point of a molecule in our DFT code, with a search for lower electronic states, 2 runs (3 to 14 atoms): 121 to 129 s each on 8 vCPUs (AMD EPYC, Intel Xeon).", "HSE06-D3(BJ) single point in our DFT code, with a search for lower electronic states (101 atoms): 15 s on one H200.", "ωB97M-V single point in our DFT code, with a search for lower electronic states (101 atoms): 30 s on one H200.", "rev-vdW-DF2 single points on 5 structures in our DFT code, with a search for lower electronic states (115 atoms): 177 s on 16 vCPUs (AMD EPYC).", "RPBE single points on 5 structures in our DFT code, with a search for lower electronic states (115 atoms): 165 s on 16 vCPUs (AMD EPYC).", "HSE06-D3(BJ) single points on 5 structures in our DFT code, with a search for lower electronic states (115 atoms): 1,259 s on 16 vCPUs (AMD EPYC).", "ωB97M-V single points on 5 structures in our DFT code, with a search for lower electronic states (115 atoms): 2,540 s on 16 vCPUs (AMD EPYC).", "r²SCAN+rVV10 force constants by finite differences in our DFT code, 6 runs (101 to 115 atoms): 578 to 1,160 s each on 16 vCPUs (AMD EPYC, AMD EPYC 9755, Intel Xeon).", "r²SCAN+rVV10 force constants by finite differences in our DFT code, 2 runs (3 to 14 atoms): 127 to 148 s each on 8 vCPUs (AMD EPYC, Intel Xeon)."]}